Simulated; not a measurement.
{"formula": "BaMoF6", "space_group": "R-3", "property": "band gap and magnetic moments under pressure", "method": {"name": "r²SCAN+U (U = 2.7 eV on Mo), from cells of slightly less and more volume with the shape and atoms relaxed, at 0 K", "program": "dft", "known_error": "In our tests of r²SCAN on nine mostly stiff crystals without moments, the gap's dE/d ln V was on average 1.0 eV from the measured one and its dE/dP 7 meV per GPa, though a soft crystal's error per GPa can be many times that, and those tests say nothing of a magnet's slopes."}, "notes": ["The remaining notes are on the crystal's structure and ground state.", "The gap in r²SCAN+U may be too narrow, but a U on Mo or W can also open a gap in a crystal that is really a metal.", "r²SCAN+U can choose the wrong magnetic order, or give one to a crystal that really has none."], "caution": "Some of these results are doubtful; see the notes after them.", "values": {"gap_slope_with_pressure_meV_per_GPa": 6.6, "gap_slope_with_log_volume_eV": -0.06, "least_direct_gap_slope_with_log_volume_eV": -0.15, "log_moment_slope_with_log_volume": 0.0, "hydrostatic_bulk_modulus_GPa": 9.6}, "structure": {"cell": {"a": 5.494, "c": 16.28}, "sites": [["Ba", "3a", 0, 0, 0], ["Mo", "3b", 0, 0, 0.5], ["F", "18f", -0.0393, 0.2625, 0.5733]], "relaxed_in": "r²SCAN+U (U = 2.7 eV on Mo)", "starting_structure": "a guess, made by putting other elements into another crystal's structure, and relaxing or resizing it with learned potentials"}, "ground_state": {"method": "r²SCAN+U", "program": "dft", "energy_above_hull_meV_per_atom": 66, "band_gap_eV": 1.93, "magnetic_order": "ferromagnetic", "kind_of_order_is_decided_in_this_method": false}, "notes_on_the_results": {"notes": ["With 2% less and more volume (steps of 0.02 in ln V), and the shape and atoms relaxed, in the same magnetic order, the pressure changes by +0.22 and −0.16 GPa, which is a bulk modulus of 9.6 GPa. Each 1% of volume changes a by 0.41% and c by 0.18%.", "The r²SCAN+U gap changes by +1 meV when squeezed and by −1 meV when stretched, so dE/d ln V is −0.06 eV and dE/dP is 6.6 meV per GPa.", "The least direct gap changes by +3 meV when squeezed and by −3 meV when stretched, so its dE/d ln V is −0.15 eV and its dE/dP is 15.1 meV per GPa.", "The integral of the spin density's size, which is 0.26 μB per atom, changes by 0.00% when squeezed and by 0.00% when stretched, so d ln m/d ln V is 0.00. The net moment doesn't change.", "In this method a strain lowers the structure's energy, so it is mechanically unstable, and these results are for it with its symmetry kept.", "A slope of under 1 eV in the volume is within the method's error, so even its sign is unsure.", "The remaining notes are on the crystal's structure and ground state.", "The crystal lies 66 meV per atom above another structure of this formula, one built by analogy with a form of BaCrF₆, in space group P-1.", "The magnetic order is undecided, since the lowest states are too close to rank with confidence.", "The gap depends on the order: in r²SCAN+U and on the same k-points, another state, with opposed spins and no net moment, has a gap that is 0.11 eV wider."]}, "run_times": {"this_property": ["r²SCAN+U relaxation in a fixed cell, 7 runs (8 atoms, 320 k-points, spin-polarised): from 10 s (1 step) to 19 s (2 steps) on 16 vCPUs (AMD EPYC), summing to 99 s.", "r²SCAN+U single point with band energies, 3 runs (8 atoms, 320 k-points, bands at 55 k-points, spin-polarised): 10 to 11 s each on 16 vCPUs (AMD EPYC), summing to 32 s.", "Together these used 35 vCPU-minutes."]}}